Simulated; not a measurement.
{"formula": "Zr2NbTe4", "space_group": "C2/m", "property": "magnetic ground state among collinear orders", "method": {"name": "r²SCAN+rVV10", "program": "dft", "known_error": "On metals with no moment on V to Ni or in an f shell in our tests, it told rightly whether a magnet has a net moment or is an antiferromagnet in 4 of 7, gave moments to 7 of 18 that have no magnetic order, and made weak magnets' moments several times too large. Its competing phases and elements may have used any of our builds. Put on one zero, their energies agreed within 0.13 meV per atom in nine of ten, but about one magnetic run in fifty ended in another state."}, "notes": ["The moments are spins alone, and a site's is that within a sphere whose radius is about 0.4 of its atom's shortest bond.", "The values with spin–orbit coupling rest on a further run, with no atom moved and the spins started along c. All the others leave it out.", "r²SCAN+rVV10 can give a metal moments that are too large, or that the real one lacks, and can choose the wrong order."], "caution": "Some of these results are doubtful; see the notes after them.", "structure": {"cell": {"a": 15.111, "b": 3.878, "c": 7.141, "beta": 117.14}, "sites": [["Zr", "4i", 0.2511, 0, 0.2907], ["Nb", "2a", 0, 0, 0], ["Te", "4i", 0.1055, 0, 0.4437], ["Te", "4i", 0.3697, 0, 0.0423]], "relaxed_in": "r²SCAN+rVV10", "starting_structure": "a calculated one from the Alexandria database"}, "values": {"magnetic_order": "antiferromagnetic", "kind_of_order_is_decided_in_this_method": true, "net_moment_μB_per_formula_unit": 0.0, "site_moments_μB": {"Zr": [0.12, -0.12], "Nb": [1.28, -1.28]}, "with_spin_orbit": {"sizes_of_spin_moments_μB": {"Nb": 1.26}}, "without_it_on_the_same_k_points": {"sizes_of_spin_moments_μB": {"Nb": 1.27}}, "list_of_orders": [{"order": "spins opposed in all of the Nb–Nb pairs at 3.89 Å, none at 7.16 Å and half at 7.76 Å", "energy_meV_per_magnetic_atom": -61}, {"order": "the ground state's order (spins opposed in all of the Nb–Nb pairs at 3.89 Å, all at 7.16 Å and half at 7.76 Å)", "energy_meV_per_magnetic_atom": -60}, {"order": "spins opposed in all of the Nb–Nb pairs at 3.89 Å, half at 7.16 Å and half at 7.76 Å", "energy_meV_per_magnetic_atom": -56}, {"order": "parallel spins", "energy_meV_per_magnetic_atom": 0}]}, "ground_state": {"method": "r²SCAN+rVV10", "program": "dft", "energy_above_hull_meV_per_atom": 58}, "notes_on_the_results": {"notes": ["By their coarse meshes of k-points, the list's energies can be several meV off.", "Spins are opposed in all of the Nb–Nb pairs at 3.88 Å. The spins form alternating (1 1 −1) layers, 3.4 Å apart.", "This is the lowest state found from eight collinear starts. The list's distances and energies, per Nb, are from rougher runs with fewer k-points, on the structure relaxed from parallel spins. With the two compared states relaxed and with the full k-points, this state lies 72 meV per Nb below parallel spins. The order that is lowest in the list ends 4.7 meV per Nb above this one. The list leaves out further states, from +0.3 up.", "In its magnetic order, a distortion shifts atoms by up to 0.01 Å, which is averaged out in the structure that is given."]}}